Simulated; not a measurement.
{"formula": "KNaTlCl3", "space_group": "P2_1/m", "property": "orbital make-up of the electronic states", "method": {"name": "r²SCAN+rVV10, with Löwdin's projections of the states", "program": "our DFT code", "known_error": "In our tests on 61 crystals, our DFT code and VASP agreed within 0.05 eV on a centre and 1 point on a share nine times in ten, but another choice of orbitals often changes a share by 10 to 60% of itself, and typically moves a centre by 0.1 eV, or by 0.3 for an early metal's d and 0.7 for a metal's p."}, "notes": ["Our DFT code projects the states on free atoms' orbitals, made orthogonal by Löwdin's method, and our own script averages over energy, so counts and shares are approximate.", "A shell's centre is the mean energy of the middle 80% of its filled states, over all its element's atoms, and its marks are the means around their 10% and 90% points. Its count includes its share of the bonds, so a formally empty shell has one too.", "Energies are from the valence-band top, and states are counted down to −17 eV. A shell may have gaps between its marks, so its centre is a mean and needn't be a level. Weight in a distant band can pull a mark far out, and the centre too.", "The shares of the highest filled and the lowest empty state are means over any states that are degenerate with them. Those within 0.3 eV can differ, since a flatter band nearby can outweigh that state.", "The rest of the states lies in shells that aren't named, such as most elements' outer s, or in no orbital, as between the atoms. Most metals' empty p shells aren't projected on, so their neighbours' counts and shares take in part of that weight.", "These states are calculated without spin–orbit coupling, which would split Tl 6p.", "The remaining notes are on the crystal's structure and ground state.", "Without spin–orbit coupling, the gap in r²SCAN+rVV10 of a halide of Tl or Pb is typically about 10% too narrow.", "With spin–orbit coupling a gap in r²SCAN+rVV10 is usually too narrow, so it needn't be nearer the real one than the gap without."], "values": {"filled_shells": {"K 3p": {"electrons_per_atom": 6.0, "centre_eV": -11.77, "lower_mark_eV": -11.8, "upper_mark_eV": -11.7}, "Tl 6s": {"electrons_per_atom": 1.9, "centre_eV": -3.01, "lower_mark_eV": -4.4, "upper_mark_eV": -0.2}, "Tl 6p": {"electrons_per_atom": 0.8, "centre_eV": null, "lower_mark_eV": null, "upper_mark_eV": -0.5}, "Cl 3p": {"electrons_per_atom": 5.7, "centre_eV": -1.49, "lower_mark_eV": -2.4, "upper_mark_eV": -0.8}}, "shares_within_0.3_eV_of_the_valence_band_top_percent": {"Cl 3p": 63, "Tl 6s": 30, "Tl 6p": 6, "the rest": 1}, "shares_within_0.3_eV_of_the_conduction_band_bottom_percent": {"Tl 6p": 71, "Cl 3p": 9, "Tl 6s": 2, "the rest": 18}, "shares_of_the_highest_filled_state_percent": {"Cl 3p": 65, "Tl 6s": 27, "Tl 6p": 7, "the rest": 1}, "shares_of_the_lowest_empty_state_percent": {"Tl 6p": 64, "Cl 3p": 7, "Tl 6s": 5, "the rest": 24}}, "structure": {"cell": {"a": 9.114, "b": 4.231, "c": 9.862, "beta": 91.74}, "sites": [["K", "2e", 0.1388, 0.25, 0.173], ["Na", "2e", 0.1305, 0.25, 0.5879], ["Tl", "2e", 0.6134, 0.25, 0.1808], ["Cl", "2e", 0.1235, 0.25, 0.8543], ["Cl", "2e", 0.623, 0.25, 0.8919], ["Cl", "2e", 0.8324, 0.25, 0.5657]], "relaxed_in": "r²SCAN+rVV10", "starting_structure": "a calculated one from the Alexandria database"}, "ground_state": {"method": "r²SCAN+rVV10", "program": "our DFT code", "energy_above_hull_meV_per_atom": 98, "magnetic_order": "none"}, "notes_on_the_results": {"notes": ["Part of Tl 6p lies far down, among the s bands, which pull its lower mark down to −13.8 eV, and can pull its centre too, which comes out at −3.59 eV, so neither is given as a value.", "The highest energy at which K 3p holds most of the states is −11.66 eV, and the next band begins 2.05 eV above that."]}, "run_times": {"this_property": ["Our DFT code, r²SCAN+rVV10 single point with density of states (12 atoms, 54 k-points, 468-point k-mesh for the density of states): 42 s on 16 vCPUs (Intel Xeon)."]}}